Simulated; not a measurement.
{"formula": "Ru2VGa", "space_group": "Fm-3m", "property": "surface energy and work function", "of": {"face": "(1 0 0)", "termination": "half a plane of Ru, with VGa at 1.49 Å beneath it as cut"}, "method": {"name": "r²SCAN on a slab", "program": "dft", "known_error": "In our r²SCAN tests, work functions were 0.2 eV too low on average and up to 0.7 (37 faces of 16 crystals), and five elements' mean surface energies within 21% of measurement; compounds' are untested."}, "notes": ["The surface stress is rough: in our test on one face of a metal, it went from 0.8 to 1.9 N/m with the mesh and the thickness.", "The cut leaves half of one plane on each side, and a face that ends in a whole plane can have very different values.", "The cut breaks 22.4 Ru–Ga (2.59 Å), 22.4 Ru–Ru (2.99 Å), 22.4 Ru–V (2.59 Å) and 11.2 V–Ga (2.99 Å) bonds per nm², for the two new faces together.", "The slab is bare and stoichiometric. A learned potential (PET-OMat) chose its cut and starting positions, from which r²SCAN relaxed it. A reconstruction may have been missed, and no other thickness was tried."], "structure": {"cell": {"a": 5.973}, "sites": [["Ru", "8c", 0.25, 0.25, 0.25], ["V", "4a", 0, 0, 0], ["Ga", "4b", 0.5, 0.5, 0.5]], "relaxed_in": "r²SCAN", "starting_structure": "a calculated one from the Materials Cloud three-dimensional crystals database, as copied in the data set Massive Atomic Diversity", "slab": {"atoms": 40, "thickness_A": 14.9, "surface_cell": {"a": 5.97, "b": 5.97, "gamma": 90.0}}}, "values": {"surface_energy_J_per_m2": 3.09, "work_function_eV": 3.71, "tensile_surface_stress_averaged_over_directions_N_per_m": 2.7, "outer_atoms_move_out_from_slab_middle_A": {"Ru": -0.25}}, "ground_state": {"method": "r²SCAN", "program": "dft", "energy_above_hull_meV_per_atom": 0, "magnetic_order": "none"}, "notes_on_the_results": {"notes": ["Another cut of this face gives 3.14 J/m², as the mean of its two sides."]}, "run_times": {"this_property": ["The learned potential PET-OMat, first guess at the structure, which DFT may not use (4 atoms): 9 s on 4 vCPUs (AMD EPYC).", "The learned potential PET-OMat, screening and relaxations of candidate slabs, 3 runs (at most 112 atoms): from 24 s (1 face) to 49 s (7 faces) on 16 vCPUs, summing to 1.8 min.", "r²SCAN relaxation in a fixed cell, 6 runs (cell with vacuum): from 16 s (20 atoms, 81 k-points, 4 steps) to 1.7 min (40 atoms, 45 k-points, 7 steps) on 16 vCPUs (AMD EPYC), summing to 4.7 min.", "r²SCAN single point, 7 runs: from 19 s (20 atoms, 169 k-points, cell with vacuum) to 2.1 min (40 atoms, 104 k-points, cell with vacuum) on 16 vCPUs (AMD EPYC), summing to 6.2 min.", "r²SCAN single point, 4 runs: from 34 s (4 atoms, 3,211 k-points) to 73 s (4 atoms, 4,030 k-points) on 4 vCPUs (AMD EPYC), summing to 3.5 min.", "Together these used 3.6 vCPU-hours.", "These runs were for 6 cuts of its faces together."]}}